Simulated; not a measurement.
{"formula": "AgCuGa2Se4", "space_group": "I-4", "property": "point defect", "of": {"defect": "Ag vacancy"}, "method": {"name": "r²SCAN supercell at one k-point, searched from several starting structures in PBEsol, corrected for its size, and set against HSE06's band edges", "program": "VASP 6.6.1, with our DFT code for the band edges and the permittivity, and pydefect 0.10.1 for the correction"}, "notes": ["Charges from +1 to −1 were calculated, in a supercell of 48 atoms whose images lie 10.7 Å apart. There, at one mean-value k-point, away from Γ, VASP relaxed six defect structures with PBEsol, and then, with r²SCAN, the best at each charge that the defect held. A relaxation stops, often at its first step in the second functional, once it is predicted to gain under 4 meV more in the first or 8 meV in the second, and that gain is counted. One that runs out of steps may have up to 50 meV left. The size correction (after Kumagai and Oba) uses a static permittivity of 11.4 to 11.9 by axis.", "The remaining notes are on the crystal's structure and ground state.", "r²SCAN puts Cu's and Ag's filled d levels too high, so such a compound's gap is typically 0.6 to 1.1 eV too narrow, and can close."], "structure": {"cell": {"a": 5.785, "c": 11.144}, "sites": [["Ag", "2a", 0, 0, 0], ["Cu", "2c", 0, 0.5, 0.25], ["Ga", "2b", 0, 0, 0.5], ["Ga", "2d", 0, 0.5, 0.75], ["Se", "8g", 0.2352, 0.2361, 0.3682]], "relaxed_in": "r²SCAN", "starting_structure": "a calculated one from the Materials Project"}, "values": {"host_band_gap_eV": 1.31, "stable_charges": [0, -1], "transition_levels": [{"charges": "0/-1", "above_valence_band_eV": 0.05, "below_conduction_band_eV": 1.26, "kind": "shallow acceptor"}], "formation_energy_with_fermi_level_at_valence_band_top_eV": {"0": 0.5, "-1": 0.55}, "formation_energy_with_fermi_level_in_mid_gap_eV": -0.1, "growth_for_these_energies": {"favours_the_defect": "most", "chemical_potentials_from_elements_at_0_K_eV": {"Ag": -0.41}, "in_equilibrium_with": ["the phases into which the crystal would decompose, in its place", "elemental Se", "solid AgGaSe₂ from the Materials Project", "solid Ga₂Se₃ from the Materials Project"]}, "opposite_growth": {"chemical_potentials_from_elements_at_0_K_eV": {"Ag": 0.0}, "in_equilibrium_with": ["the phases into which the crystal would decompose, in its place", "elemental Ag"], "adds_to_formation_energy_eV": 0.41}}, "ground_state": {"method": "r²SCAN", "program": "our DFT code", "energy_above_hull_meV_per_atom": 11, "magnetic_order": "none"}, "notes_on_the_results": {"notes": ["Aligned by the mean electrostatic potential, HSE06's valence-band top lies 0.52 eV below r²SCAN's, and its conduction-band bottom 0.22 eV above r²SCAN's, whose gap is 0.56 eV with the supercell's settings. Unless it is said below, a deep level stays put while those edges move, so its depth changes by that edge's shift.", "The level (0/−1) is shallow: no deeper state of its hole was found by a search that began in PBEsol, and a hydrogen-like model with a calculated band mass of 0.49 free-electron masses binds it by roughly 0.05 eV.", "At a charge of −1, its 4 nearest Se (at first 2.61 Å away) move about 0.2 Å inwards.", "These energies put the crystal 11 meV per atom above its competing phases of other formulas, which is within the functional's error, so it is taken as level with them, which narrows the chemical potentials' range or fixes them.", "With the Fermi level less than 0.75 eV below the conduction-band bottom its energy is below zero, so it would form until it had pushed the Fermi level back."], "on_the_method": {"known_error": "This sort of defect wasn't checked systematically, but donors' levels deeper than 0.1 eV were 0.4 eV from measured ones on average, and anion vacancies' 0.6 eV; formation energies were 0.5 eV off for Schottky and Frenkel pairs, nearly all in halides, and a like calculation of neutral oxygen vacancies was 0.8 eV off."}}, "run_times": {"this_property": ["Our DFT code, r²SCAN single point (8 atoms, 4×4×4 k-mesh): 13 s on 4 vCPUs (Intel Xeon).", "Our DFT code, HSE06 single point with band energies (8 atoms, 75 k-points, bands at 1 k-point): 63 s on 16 vCPUs (Intel Xeon).", "Our DFT code, r²SCAN single point with band energies (8 atoms, 5×5×5 k-mesh, bands at 4 k-points): 13 s on 4 vCPUs (Intel Xeon).", "Our DFT code, r²SCAN DFPT Γ-point phonons, permittivity and Born charges with their ground state (8 atoms, 200 k-points, further k-points of its own for the field's response): 2.5 min on 16 vCPUs (AMD EPYC).", "pydefect, finite-size charge corrections, 5 runs: 1 to 2 s each on 4 vCPUs (AMD EPYC), summing to 9 s.", "Its runs, timed or not, include those on the perfect crystal, and any on an element, but not those behind its hull of competing phases."]}}